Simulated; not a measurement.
{"series": "Permittivity and gap: perovskite SrTiO₃ with n times 1 Ba for Sr, with its cations in a quasi-random order, as a (111) film clamped to the lattice of SrRuO₃", "what_changes": "the share", "about": "These values are gathered from the members' own records, and the series may have further members that aren't given here. A pair of members is compared in the methods that have both. The methods disagree on it if two put it in opposite orders, each by more than any stated margin, and it's otherwise too close to tell if one is within that margin. Signs are counted likewise. A percentage is null where the mean size is within the margin. Agreement between methods doesn't show that they're right.", "quantities": [{"quantity": "1000 over the static permittivity normal to the film", "methods_and_checks": [{"for": ["n = 0"], "about": "DFT in VASP at 0 K, in small ordered cells, from structures that the learned potential PET-MAD proposed. Each functional has its own relaxations. A ferroelectric cell's permittivity is that of one frozen domain. So a dopant or strain that makes it more polar can lower it here, and yet raise it at room temperature, by bringing the Curie point nearer. No such permittivity has a check against measurements. Of the checks against measurements that bear on such cells, r²SCAN+rVV10 passed 2 and missed 3, as the members' records say. Undoped SrTiO₃ is slightly ferroelectric here in r²SCAN+rVV10 and PBEsol, but not in the LDA, so a change that undoes this can raise its permittivity. The real crystal isn't polar even when cold, because of its ions' quantum motion, which is left out here."}, {"for": ["n = 1 in 4 formula units, Sr₃BaTi₄O₁₂", "n = 4 in 8 formula units, Sr₄Ba₄Ti₈O₂₄"], "about": "DFT in VASP at 0 K, in small ordered cells, from structures that the learned potential PET-MAD proposed. Each functional has its own relaxations. A ferroelectric cell's permittivity is that of one frozen domain. So a dopant or strain that makes it more polar can lower it here, and yet raise it at room temperature, by bringing the Curie point nearer. No such permittivity has a check against measurements. Of the checks against measurements that bear on such cells, r²SCAN+rVV10 passed 2 and missed 4, as the members' records say. It missed the check of changes with doping and alloying. A doped cell is one arrangement in one shape of cell, either of which can decide the sign of a change. Undoped SrTiO₃ is slightly ferroelectric here in r²SCAN+rVV10 and PBEsol, but not in the LDA, so a change that undoes this can raise its permittivity. The real crystal isn't polar even when cold, because of its ions' quantum motion, which is left out here."}], "agreement": {"margin": 0.3, "all methods": {"on_each_pair's_order": {"agree": 3, "disagree": 0}}, "PBEsol against r²SCAN+rVV10": {"on_each_pair's_order": {"agree": 3, "disagree": 0}, "mean_difference": 1.27, "mean_absolute_difference_as_percent_of_the_mean_size": 19.3}}}, {"quantity": "1000 over the mean static permittivity"}, {"quantity": "the permittivity between fields of ±1 MV/cm normal to the film", "methods_and_checks": [{"for": ["n = 0"], "about": "DFT in VASP at 0 K, in small ordered cells, from structures that the learned potential PET-MAD proposed. Each functional has its own relaxations. Of the checks against measurements that bear on such cells, r²SCAN+rVV10 passed none and missed 1, as the members' records say."}, {"for": ["n = 1 in 4 formula units, Sr₃BaTi₄O₁₂", "n = 4 in 8 formula units, Sr₄Ba₄Ti₈O₂₄"], "about": "DFT in VASP at 0 K, in small ordered cells, from structures that the learned potential PET-MAD proposed. Each functional has its own relaxations. Of the checks against measurements that bear on such cells, r²SCAN+rVV10 passed none and missed 1, as the members' records say. A doped cell is one arrangement in one shape of cell, either of which can decide the sign of a change."}], "agreement": {"margin": 9.1, "all methods": {"on_each_pair's_order": {"agree": 3, "disagree": 0}}, "PBEsol against r²SCAN+rVV10": {"on_each_pair's_order": {"agree": 3, "disagree": 0}, "mean_difference": 24.7, "mean_absolute_difference_as_percent_of_the_mean_size": 7.4}}}, {"quantity": "the gap, in eV", "methods_and_checks": [{"for": ["n = 0"], "about": "DFT in VASP at 0 K, in small ordered cells, from structures that the learned potential PET-MAD proposed. Each functional has its own relaxations, but for the hybrids and any G₀W₀, which are on the r²SCAN+rVV10 structures. Of the checks against measurements that bear on such cells, HSE06 passed 1 and missed none, as the members' records say."}, {"for": ["n = 1 in 4 formula units, Sr₃BaTi₄O₁₂", "n = 4 in 8 formula units, Sr₄Ba₄Ti₈O₂₄"], "about": "DFT in VASP at 0 K, in small ordered cells, from structures that the learned potential PET-MAD proposed. Each functional has its own relaxations, but for the hybrids and any G₀W₀, which are on the r²SCAN+rVV10 structures. Of the checks against measurements that bear on such cells, HSE06 passed 1 and missed none, as the members' records say. A doped cell is one arrangement in one shape of cell, either of which can decide the sign of a change."}], "agreement": {"margin": 0.02, "all methods": {"on_each_pair's_order": {"agree": 0, "disagree": 1, "too_close_to_tell": 2}}, "PBEsol against r²SCAN+rVV10": {"on_each_pair's_order": {"agree": 2, "disagree": 1}, "mean_difference": -0.347, "mean_absolute_difference_as_percent_of_the_mean_size": 14.4}, "HSE06 against r²SCAN+rVV10": {"on_each_pair's_order": {"agree": 2, "disagree": 0, "too_close_to_tell": 1}, "mean_difference": 1.11, "mean_absolute_difference_as_percent_of_the_mean_size": 46.2}, "dielectric-dependent hybrid against r²SCAN+rVV10": {"on_each_pair's_order": {"agree": 2, "disagree": 0, "too_close_to_tell": 1}, "mean_difference": 1.05, "mean_absolute_difference_as_percent_of_the_mean_size": 43.4}}}]}